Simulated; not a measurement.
{"material": "amorphous B₃₇Al₂₉Ca₂₃Na₁₁ oxide", "family": "silicate glasses and oxynitrides", "design": {"base": "B", "second": "Na", "second_percent": 11, "third": "Al", "third_percent": 29, "fourth": "Ca", "fourth_percent": 23, "nitrogen": 0}, "nominal_atomic_percent": {"Al": 12.75, "B": 16.26, "Ca": 10.11, "Na": 4.84, "O": 56.04}, "method": "One cell of this glass, which learned potentials quenched from the melt and DFT then relaxed. One cell's values scatter about the glass's. Springs kept the hot anions from pairing. So fast a quench leaves more disorder than a real glass has, and the composition may really crystallise or unmix. VASP then calculated the cells in r²SCAN+rVV10 at one k-point, without spin. A cell counts as relaxed if no force is over 0.15 eV/Å. A learned potential proposes how the ions follow a strain or a field, and directions in which it slides are pinned. That can leave one cell's modulus a fifth too high. The moduli are Voigt's averages, an upper bound. Neighbours are counted within 1.32 times the cation's usual distance to its three nearest anions, and their means are over the cations. The mean bond length averages each kind of bond's median. The formation energy is from the elements' crystals and molecules, whose runs had their own cutoff and k-meshes, with no correction. The electrons' responses are plain r²SCAN's. The spectrum is of independent electrons on a finer mesh, with the empty bands raised by HSE06's shift. Tauc's line is fitted where α is 30,000 to 200,000 per cm, and no gap is given where it ends well below the cells' lowest transitions. The index is at 633 nm, from ε∞ in a finite field, with that spectrum's dispersion.", "check_against_measurements": {"summary": "Against measurements on dense films and bulk glasses of oxides and oxynitrides, this method's mean error, and its root-mean-square error in a change, were: density 1% low and 5% (45 cases); Young's modulus 18% low and 21% (29 cases); index 1% high and 3% (34 cases); dielectric constant κ 3% low and 37% (76 cases); Tauc gap 13% low and 23% (31 cases, and 1 with no value). Over amorphous materials of all sorts, they were 1% high and 2% for 50 bond lengths, and 1% high and 13% for 53 coordination numbers. No formation energy or thermal conductivity was compared.", "properties": {"density": {"bar": "met", "least_change_taken_as_resolved": "12%"}, "Young's modulus": {"bar": "missed, with an error in a change of 21% (23% among films), against a bar of 11% and 64% for predicting no change", "least_change_taken_as_resolved": "26%"}, "refractive index": {"bar": "missed, with an error in a change of 4.1% among films, against a bar of 3.5% and 19% for predicting no change", "least_change_taken_as_resolved": "7%"}, "dielectric constant κ": {"bar": "missed, with an error in a change of 37% (45% among films), against a bar of 15% and 90% for predicting no change", "least_change_taken_as_resolved": "57%"}, "Tauc gap": {"bar": "missed, with an error in a change of 23%, against a bar of 9% and 39% for predicting no change", "least_change_taken_as_resolved": "26%"}, "mean bond length": {"bar": "missed, with an error in a change of 2.7% among films, against a bar of 2% and 22% for predicting no change", "least_change_taken_as_resolved": "4%"}, "mean coordination number": {"bar": "missed, with an error in a change of 13% (15% among films), against a bar of 10% and 69% for predicting no change", "least_change_taken_as_resolved": "17%"}}}, "atoms_in_the_cell": {"Al": 13, "B": 16, "Ca": 10, "Na": 5, "O": 56}, "density_g_per_cm3": 2.514, "youngs_modulus_gpa": 52.849, "mean_coordination": 4.318, "mean_bond_length_angstrom": 1.958, "formation_energy_ev_per_atom": -2.927, "static_dielectric_constant": 6.786, "refractive_index": 1.582, "tauc_gap_ev": 6.207, "bulk_modulus_gpa": 44.326, "shear_modulus_gpa": 20.306, "electronic_dielectric_constant": 2.465, "hse06_gap_between_levels_at_gamma_ev": 5.297, "failures": [], "structure_from_the_learned_potential": {"cubic_cell_side_angstrom": 10.861, "positions_angstrom": {"Al": [[2.263, 3.569, 4.331], [4.314, 5.374, 2.852], [4.286, 2.01, 10.059], [0.994, 4.202, 7.313], [4.842, 6.958, 10.36], [6.966, 1.972, 10.763], [4.417, 7.124, 7.367], [3.594, 4.647, 8.775], [3.371, 10.537, 8.411], [1.778, 0.236, 0.047], [7.081, 5.908, 3.602], [3.509, 2.352, 6.927], [0.809, 5.851, 9.913]], "B": [[2.409, 8.102, 9.18], [9.694, 10.537, 6.324], [5.702, 1.076, 6.166], [5.96, 10.508, 9.321], [7.554, 0.009, 1.675], [0.988, 5.71, 5.217], [8.937, 7.128, 3.217], [2.638, 10.492, 2.337], [0.951, 1.067, 3.414], [5.094, 4.306, 0.345], [2.692, 7.712, 5.016], [1.91, 5.061, 1.604], [7.685, 3.308, 4.801], [9.233, 6.855, 9.219], [6.921, 7.13, 8.372], [2.34, 2.731, 1.233]], "Ca": [[7.056, 9.749, 6.863], [0.613, 0.884, 7.928], [10.153, 2.424, 5.067], [9.968, 1.611, 0.873], [7.448, 8.187, 0.652], [8.443, 2.308, 7.817], [9.297, 9.993, 9.73], [5.861, 1.315, 3.434], [3.065, 10.683, 4.976], [4.973, 8.719, 2.856]], "Na": [[10.375, 8.001, 5.244], [1.284, 7.863, 2.224], [5.302, 4.48, 5.655], [9.026, 5.667, 6.483], [9.46, 10.116, 3.421]], "O": [[2.852, 0.718, 7.105], [10.718, 2.913, 7.412], [5.484, 10.808, 5.392], [3.825, 4.186, 4.016], [9.241, 7.798, 10.157], [8.485, 2.123, 10.04], [8.485, 6.655, 4.487], [6.812, 10.067, 2.472], [2.175, 9.304, 8.596], [7.999, 6.666, 2.252], [5.152, 7.885, 0.864], [0.257, 0.303, 10.129], [0.492, 5.703, 6.488], [9.986, 7.904, 3.02], [1.512, 7.437, 9.889], [2.342, 3.489, 6.295], [5.719, 0.867, 10.016], [8.32, 3.676, 5.965], [3.018, 8.572, 4.046], [8.7, 10.456, 1.065], [8.277, 6.963, 8.139], [5.425, 6.508, 3.65], [2.809, 5.969, 2.054], [1.968, 3.73, 2.131], [3.73, 7.536, 9.029], [3.077, 0.697, 9.811], [5.731, 3.242, 10.552], [1.813, 4.791, 8.821], [6.61, 1.15, 7.147], [4.858, 2.172, 5.84], [0.825, 4.607, 4.427], [5.343, 4.672, 1.588], [10.55, 1.384, 3.092], [6.94, 4.236, 4.08], [3.303, 7.776, 6.236], [4.346, 5.189, 10.334], [7.087, 9.828, 9.474], [3.84, 0.047, 2.793], [2.394, 9.874, 1.137], [1.608, 6.85, 4.737], [3.903, 2.912, 8.56], [6.134, 7.567, 7.322], [7.15, 1.363, 1.523], [9.313, 0.066, 7.627], [1.533, 1.661, 1.094], [4.375, 5.41, 7.46], [8.951, 9.629, 5.656], [10.838, 0.252, 5.82], [3.48, 2.862, 0.523], [7.836, 2.034, 4.355], [10.115, 5.819, 9.115], [1.781, 1.874, 4.187], [0.953, 5.268, 0.677], [5.013, 10.067, 8.431], [6.425, 6.84, 9.595], [1.471, 10.649, 3.149]]}}, "structure_relaxed_by_dft": {"cubic_cell_side_angstrom": 10.853, "positions_angstrom": {"Al": [[2.259, 3.563, 4.293], [4.324, 5.387, 2.858], [4.28, 2.019, 10.046], [0.993, 4.194, 7.296], [4.835, 6.963, 10.363], [6.957, 1.976, 10.756], [4.406, 7.146, 7.361], [3.592, 4.652, 8.76], [3.369, 10.531, 8.403], [1.775, 0.235, 0.039], [7.082, 5.899, 3.612], [3.506, 2.359, 6.908], [0.805, 5.826, 9.903]], "B": [[2.398, 8.097, 9.169], [9.692, 10.517, 6.306], [5.696, 1.069, 6.159], [5.953, 10.5, 9.326], [7.561, 0.015, 1.68], [0.993, 5.701, 5.204], [8.944, 7.116, 3.225], [2.64, 10.482, 2.332], [0.942, 1.058, 3.405], [5.101, 4.325, 0.342], [2.695, 7.715, 5.001], [1.919, 5.053, 1.612], [7.67, 3.287, 4.803], [9.223, 6.851, 9.223], [6.915, 7.135, 8.366], [2.338, 2.719, 1.245]], "Ca": [[7.057, 9.746, 6.863], [0.618, 0.881, 7.914], [10.145, 2.428, 5.056], [9.965, 1.629, 0.868], [7.44, 8.192, 0.663], [8.434, 2.295, 7.819], [9.297, 9.993, 9.73], [5.848, 1.325, 3.429], [3.044, 10.677, 4.973], [4.994, 8.73, 2.871]], "Na": [[10.342, 7.951, 5.269], [1.297, 7.864, 2.246], [5.284, 4.484, 5.65], [9.02, 5.638, 6.506], [9.475, 10.098, 3.413]], "O": [[2.859, 0.725, 7.096], [10.705, 2.906, 7.394], [5.479, 10.789, 5.384], [3.825, 4.189, 4.008], [9.23, 7.795, 10.164], [8.481, 2.117, 10.034], [8.5, 6.623, 4.497], [6.824, 10.054, 2.475], [2.165, 9.305, 8.587], [7.986, 6.669, 2.264], [5.156, 7.878, 0.883], [0.255, 0.322, 10.112], [0.485, 5.696, 6.475], [9.994, 7.894, 3.027], [1.492, 7.414, 9.853], [2.335, 3.491, 6.276], [5.71, 0.873, 10.013], [8.305, 3.655, 5.969], [3.019, 8.572, 4.02], [8.714, 10.465, 1.071], [8.274, 6.976, 8.135], [5.43, 6.513, 3.671], [2.813, 5.965, 2.064], [1.97, 3.718, 2.154], [3.729, 7.545, 9.032], [3.068, 0.708, 9.796], [5.729, 3.249, 10.553], [1.81, 4.774, 8.804], [6.595, 1.147, 7.151], [4.855, 2.169, 5.82], [0.822, 4.598, 4.412], [5.345, 4.701, 1.585], [10.531, 1.379, 3.087], [6.934, 4.222, 4.075], [3.3, 7.809, 6.228], [4.341, 5.195, 10.317], [7.084, 9.819, 9.486], [3.838, 0.057, 2.796], [2.396, 9.867, 1.127], [1.628, 6.835, 4.727], [3.913, 2.92, 8.542], [6.126, 7.575, 7.313], [7.134, 1.363, 1.524], [9.309, 0.054, 7.616], [1.536, 1.644, 1.111], [4.361, 5.429, 7.447], [8.938, 9.617, 5.636], [10.84, 0.246, 5.808], [3.472, 2.86, 0.524], [7.826, 2.009, 4.358], [10.091, 5.798, 9.125], [1.773, 1.868, 4.182], [0.973, 5.244, 0.669], [5.008, 10.06, 8.429], [6.411, 6.842, 9.587], [1.467, 10.631, 3.146]]}}, "run_times": ["melt and quench on the learned potential PET-MAD-S 1.6 (with VASP's single points, to correct its pressure), 6 runs (96 to 100 atoms): 6,639 to 7,620 s each on 4 vCPUs (AMD EPYC).", "r²SCAN+rVV10 relaxation in VASP, 6 runs (96 to 100 atoms): 427 to 1,472 s each on 16 vCPUs (AMD EPYC, Intel Xeon).", "r²SCAN response to a field in VASP, 4 runs (100 atoms): 1,043 to 1,818 s each on 16 vCPUs (AMD EPYC, Intel Xeon).", "r²SCAN+rVV10 force constants in VASP, 4 runs (100 atoms): 895 to 1,377 s each on 16 vCPUs (AMD EPYC, Intel Xeon).", "r²SCAN+rVV10 elastic constants in VASP, 6 runs (96 to 100 atoms): 1,303 to 2,467 s each on 16 vCPUs (AMD EPYC, Intel Xeon).", "HSE06 levels in VASP, 4 runs (100 atoms): 169 to 183 s each on 16 vCPUs (AMD EPYC).", "r²SCAN optical spectrum in VASP, 4 runs (100 atoms): 666 to 935 s each on 16 vCPUs (AMD EPYC)."]}